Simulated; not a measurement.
{"formula": "GaAs", "space_group": "Pa-3", "property": "Bader charges", "method": {"name": "r²SCAN, with Bader's analysis of the density", "program": "our DFT code", "known_error": "In our tests on over 100 crystals, our DFT code's and VASP's mean charges of an element differed by 0.01 e in the median, and by about 0.3 e at most, in perchlorates, where our DFT code's match a calculation with all the electrons."}, "notes": ["A Bader charge is not an oxidation state: in a salt it's usually smaller, and in an alloy it also counts how the atoms share the space.", "Our own script averages the atoms' charges, and gives any maximum of the density on a bond between two like atoms of a non-metal or metalloid to those atoms.", "Electrons between the atoms, as in an electride, count as an atom's unless the density has a maximum there."], "caution": "The crystal's structure or ground state is in some doubt; see the notes after the results.", "structure": {"cell": {"a": 6.961}, "sites": [["Ga", "8c", 0.1573, 0.1573, 0.1573], ["As", "8c", 0.3574, 0.3574, 0.3574]], "relaxed_in": "r²SCAN", "starting_structure": "a calculated one from the Open Quantum Materials Database"}, "values": {"mean_charges_e": {"Ga": 0.72, "As": -0.72}, "mean_basin_volumes_Å3": {"Ga": 16.2, "As": 26.0}}, "ground_state": {"method": "r²SCAN", "program": "our DFT code", "energy_above_hull_meV_per_atom": 164, "magnetic_order": "none"}, "notes_on_the_results": {"notes": ["The remaining notes are on the crystal's structure and ground state.", "The crystal lies 164 meV per atom above another structure of this formula, a measured one (COD 9008845) in space group F-43m.", "The ground state's bands, in r²SCAN, touch or overlap only slightly, and that functional can close a real gap."]}, "run_times": {"this_property": ["Our DFT code, r²SCAN single point with Bader charges (16 atoms, 250 k-points): 28 s on 4 vCPUs (AMD EPYC)."]}}